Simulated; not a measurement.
{"material": "BeO, stress-free", "series": ["Wurtzites, in a cell of 48 formula units, stress-free: the host changes"], "method": "Plane-wave PAW DFT in our DFT code, with static nuclei, in a neutral periodic cell of 48 formula units, Be48O48. Structures were searched with the learned potential PET-MAD, which also proposed the steps, and relaxed on r²SCAN+rVV10's forces at the k-point (¼, ¼, ¼). Values in r²SCAN, PBEsol and LDA are each relaxed again in that functional, on its own lattice, and HSE06's are single points on the r²SCAN+rVV10 structures. Energies, gaps and charges are taken on four k-points that include Γ, after a search for lower electronic states, which also tries spin in the main method, and in the others if the gap is narrow. A gap is between the last filled and the first empty level there, a defect's included. The smooth cutoff is centred at 570 eV, or 510 eV in HSE06. The cell's size and c/a are free, and it keeps its hexagonal shape. The RPA (with screening to 400 eV) is a single point on r²SCAN's orbitals, with the r²SCAN+rVV10 structures folded back to their small cells (8×8×5 k-points for 4 atoms). Coordinations are Hoppe's effective ones, with their weighted bond lengths. Uniform reversal is a climbing elastic band on which the columns of atoms along c are held in step. The atoms are otherwise free. A barrier is its top over the starting state. That top wasn't tested for a second unstable direction, so a lower way may lie beside it. The polarisation is half the charge that a reversal moves along c, by Berry phases. Those phases, and the images' and the reversed state's energies, are at (¼, ¼, ¼). The steepest slope is the field along c at which the band's own path would run downhill throughout. Nothing is relaxed in a field, so it only estimates the intrinsic coercive field. Real films switch by nuclei and moving walls, at lower fields. The free path holds no atoms, and its barrier depends on the cell's size. It was searched with PET-MAD, on which its way between the saddles rests. The other methods have only the saddle that is highest in the main one.", "known_errors": ["The checks against measurements give mean differences, for r²SCAN+rVV10 unless another method is named. Our marks were set beforehand. A value's is in brackets, and changes between compositions or stresses have to be within 50% of their size, with 80% going the right way.", "The polarisation, against the remanent one of AlScN, AlBN, AlYN, AlGdN, GaScN and ZnMgO films: 7% off on 15 values (mark 10%); the changes are 37% off; 6 of 6 go the right way. This met our marks.", "The steepest slope of a uniform reversal's energy against its polarisation, in stress-free cells, against alloy films' coercive fields: 4.0 times as large on 9 values (mark 50%). This missed our marks. In clamped AlScN it's 6 times. Films switch by nuclei and moving walls.", "That slope's relative changes, against those of coercive fields: the changes are 39% off; 12 of 14 go the right way. This met our marks.", "Barriers have no measured values. Other dopants weren't checked, nor the effects of vacancies.", "VASP's r²SCAN+rVV10 differs by 1% on 6 barriers (of 228 meV per formula unit on average).", "In undoped crystals, on 24 barriers (of 409 meV per formula unit on average), the differences from the RPA are 3% for r²SCAN+rVV10, 4% for r²SCAN, 8% for PBEsol, 4% for LDA and 2% for HSE06.", "The free path is searched twice, the second time harder, and the lower sound one is kept. ", "Our DFT code warns that the Berry phases' mesh is coarse, but 2×2×4 k-points changed 7 polarisations by 0.2% at most.", "Another quasi-random arrangement of the dopants changed 12 uniform barriers by 4% on average, and 19 meV per formula unit at most."], "doubts": ["Some of these results are doubtful; see the notes after them."], "starting_state": {"r²SCAN+rVV10": {"a_A": 2.687, "c_A": 4.365, "c_over_a": 1.625, "mean_u": 0.3776, "least_and_most_buckling_of_a_column_A": [0.53, 0.53], "volume_per_cation_site_A3": 13.64, "by_element": {"Be": {"coordination": 4.0, "bond_A": 1.642, "bader_charge_e": 1.76}, "O": {"coordination": 4.0, "bond_A": 1.642, "bader_charge_e": -1.76}}}, "gap_eV": {"r²SCAN+rVV10": 8.55, "HSE06": 9.62}}, "uniform_reversal": {"by the layered hexagonal structure": {"motion": "Each buckled layer flattens, and buckles the other way.", "barrier_meV_per_formula_unit": {"r²SCAN+rVV10": 302.8, "r²SCAN": 273.0, "PBEsol": 297.5, "HSE06": 286.7, "RPA@r²SCAN": 308.7}, "polarisation_uC_per_cm2": {"r²SCAN+rVV10": 124.4, "r²SCAN": 124.0, "PBEsol": 123.8, "LDA": 126.5}, "steepest_slope_as_a_field_there_and_back_MV_per_cm": {"r²SCAN": [50.0, 51.5], "PBEsol": [52.2, 51.2]}, "reversed_state's_energy_meV_per_formula_unit": {"r²SCAN+rVV10": 0.0, "r²SCAN": 0.0, "PBEsol": 0.0, "LDA": 0.0}, "no_field": "In r²SCAN+rVV10 and LDA the band takes another way, or is too irregular for one.", "r²SCAN+rVV10": {"anions'_mean_travel_against_the_cations_A": 1.069, "effective_charge_of_an_anion_over_that_travel_e": -1.98, "images": {"charge_switched_uC_per_cm2": [0.0, 5.2, 20.3, 40.6, 64.7, 88.7, 111.5, 125.3, 119.1, 156.7, 184.3, 209.4, 229.3, 244.3, 248.8], "energy_meV_per_formula_unit": [0.0, 22.4, 88.5, 172.1, 244.9, 283.2, 292.0, 290.7, 302.9, 282.8, 237.2, 159.4, 79.8, 20.6, 0.0], "largest_force_left_eV_per_A": 1.17}}, "top": {"r²SCAN+rVV10": {"a_A": 2.703, "c_A": 4.747, "c_over_a": 1.756, "mean_u": 0.4944, "least_and_most_buckling_of_a_column_A": [0.03, 0.03], "volume_per_cation_site_A3": 15.01, "by_element": {"Be": {"coordination": 3.0, "bond_A": 1.561, "bader_charge_e": 1.76}, "O": {"coordination": 3.0, "bond_A": 1.561, "bader_charge_e": -1.76}}}, "gap_eV": {"r²SCAN+rVV10": 7.07, "HSE06": 8.11}}}}, "lowest_free_path_found": {"search": "PET-MAD relaxed 10 paths, towards 1 reversed state. The one that was kept, by its r²SCAN+rVV10 top, began as the route by the layered hexagonal structure, taken by single columns. It has 22 high summits in PET-MAD, of which r²SCAN+rVV10 refined 1.", "barrier_meV_per_formula_unit": {"r²SCAN+rVV10": 62.3, "r²SCAN": 58.9, "PBEsol": 60.2, "LDA": 66.2, "HSE06": 56.6}, "r²SCAN+rVV10": {"barrier_eV_per_cell": 2.99, "barrier_over_the_lowest_uniform_one": 0.21, "columns_at_the_top": {"under a fifth of the way": 18, "on their way": 1, "over four fifths of the way": 5}}, "top": {"r²SCAN+rVV10": {"a_A": 2.692, "c_A": 4.439, "c_over_a": 1.649, "mean_u": 0.4338, "least_and_most_buckling_of_a_column_A": [-0.56, 0.56], "volume_per_cation_site_A3": 13.93, "by_element": {"Be": {"coordination": 3.9, "bond_A": 1.638, "bader_charge_e": 1.76}, "O": {"coordination": 3.9, "bond_A": 1.638, "bader_charge_e": -1.76}}}, "gap_eV": {"r²SCAN+rVV10": 8.03, "HSE06": 9.11}}}, "r²SCAN+rVV10_structure_at_the_top_by_the_layered_hexagonal_structure": {"cell_A": [[8.108, 0.0, 0.0], [0.0, 9.362, 0.0], [0.0, 0.0, 9.494]], "fractional_positions": {"Be": "0.0000 0.0000 0.9708; 0.1667 0.2500 0.9708; 0.0000 0.1667 0.2208; 0.1667 0.4167 0.2208; 0.0000 0.0000 0.4708; 0.1667 0.2500 0.4708; 0.0000 0.1667 0.7208; 0.1667 0.4167 0.7208; 0.0000 0.5000 0.9708; 0.1667 0.7500 0.9708; 0.0000 0.6667 0.2208; 0.1667 0.9167 0.2208; 0.0000 0.5000 0.4708; 0.1667 0.7500 0.4708; 0.0000 0.6667 0.7208; 0.1667 0.9167 0.7208; 0.3333 0.0000 0.9708; 0.5000 0.2500 0.9708; 0.3333 0.1667 0.2208; 0.5000 0.4167 0.2208; 0.3333 0.0000 0.4708; 0.5000 0.2500 0.4708; 0.3333 0.1667 0.7208; 0.5000 0.4167 0.7208; 0.3333 0.5000 0.9708; 0.5000 0.7500 0.9708; 0.3333 0.6667 0.2208; 0.5000 0.9167 0.2208; 0.3333 0.5000 0.4708; 0.5000 0.7500 0.4708; 0.3333 0.6667 0.7208; 0.5000 0.9167 0.7208; 0.6667 0.0000 0.9708; 0.8333 0.2500 0.9708; 0.6667 0.1667 0.2208; 0.8333 0.4167 0.2208; 0.6667 0.0000 0.4708; 0.8333 0.2500 0.4708; 0.6667 0.1667 0.7208; 0.8333 0.4167 0.7208; 0.6667 0.5000 0.9708; 0.8333 0.7500 0.9708; 0.6667 0.6667 0.2208; 0.8333 0.9167 0.2208; 0.6667 0.5000 0.4708; 0.8333 0.7500 0.4708; 0.6667 0.6667 0.7208; 0.8333 0.9167 0.7208", "O": "0.0000 0.0000 0.2180; 0.1667 0.2500 0.2180; 0.0000 0.1667 0.4680; 0.1667 0.4167 0.4680; 0.0000 0.0000 0.7180; 0.1667 0.2500 0.7180; 0.0000 0.1667 0.9680; 0.1667 0.4167 0.9680; 0.0000 0.5000 0.2180; 0.1667 0.7500 0.2180; 0.0000 0.6667 0.4680; 0.1667 0.9167 0.4680; 0.0000 0.5000 0.7180; 0.1667 0.7500 0.7180; 0.0000 0.6667 0.9680; 0.1667 0.9167 0.9680; 0.3333 0.0000 0.2180; 0.5000 0.2500 0.2180; 0.3333 0.1667 0.4680; 0.5000 0.4167 0.4680; 0.3333 0.0000 0.7180; 0.5000 0.2500 0.7180; 0.3333 0.1667 0.9680; 0.5000 0.4167 0.9680; 0.3333 0.5000 0.2180; 0.5000 0.7500 0.2180; 0.3333 0.6667 0.4680; 0.5000 0.9167 0.4680; 0.3333 0.5000 0.7180; 0.5000 0.7500 0.7180; 0.3333 0.6667 0.9680; 0.5000 0.9167 0.9680; 0.6667 0.0000 0.2180; 0.8333 0.2500 0.2180; 0.6667 0.1667 0.4680; 0.8333 0.4167 0.4680; 0.6667 0.0000 0.7180; 0.8333 0.2500 0.7180; 0.6667 0.1667 0.9680; 0.8333 0.4167 0.9680; 0.6667 0.5000 0.2180; 0.8333 0.7500 0.2180; 0.6667 0.6667 0.4680; 0.8333 0.9167 0.4680; 0.6667 0.5000 0.7180; 0.8333 0.7500 0.7180; 0.6667 0.6667 0.9680; 0.8333 0.9167 0.9680"}}, "notes_on_the_results": {"doubts": ["A force of 0.11 eV/Å is left in the top of the route by the layered hexagonal structure.", "In LDA the band by the layered hexagonal structure settled on another way than in r²SCAN+rVV10, so its top (335.1 meV per formula unit) isn't counted as this route's barrier.", "In r²SCAN+rVV10 the band by the layered hexagonal structure turns sharply at its highest image, which thus wasn't climbing when the band ended. So that barrier is only that image's height, and may be no saddle's."]}, "run_times": ["one route's r²SCAN+rVV10 relaxations and elastic bands in our DFT code, with starts and steps from PET-MAD (96 atoms): 1,149 s on 16 vCPUs (AMD EPYC).", "a search for paths with PET-MAD, and its r²SCAN+rVV10 saddles in our DFT code, 2 runs (96 atoms): 1,042 to 3,051 s each on 16 vCPUs (AMD EPYC, Intel Xeon 6975P-C).", "r²SCAN+rVV10 single points in our DFT code, with a search for lower electronic states and Bader charges (96 atoms): 110 s on 16 vCPUs (AMD EPYC).", "the phases, bands and saddle relaxed again in r²SCAN, in our DFT code, with steps from PET-MAD (96 atoms): 737 s on 16 vCPUs (AMD EPYC).", "r²SCAN single points in our DFT code, with a search for lower electronic states (96 atoms): 19 s on 16 vCPUs (AMD EPYC).", "the phases, bands and saddle relaxed again in PBEsol, in our DFT code, with steps from PET-MAD (96 atoms): 299 s on 16 vCPUs (AMD EPYC).", "PBEsol single points in our DFT code, with a search for lower electronic states (96 atoms): 13 s on 16 vCPUs (AMD EPYC).", "the phases, bands and saddle relaxed again in LDA, in our DFT code, with steps from PET-MAD (96 atoms): 646 s on 16 vCPUs (AMD EPYC).", "LDA single points in our DFT code, with a search for lower electronic states (96 atoms): 13 s on 16 vCPUs (AMD EPYC).", "HSE06 single points in our DFT code, with a search for lower electronic states (96 atoms): 27 s on one H200.", "single point with r²SCAN, then the RPA, in our DFT code, 4 runs (2 to 4 atoms): 8 to 18 s each on one H200.", "r²SCAN+rVV10 single points in our DFT code, with a search for lower electronic states and Berry phases (96 atoms): 40 s on 16 vCPUs (AMD EPYC).", "r²SCAN single points in our DFT code, with a search for lower electronic states and Berry phases (96 atoms): 50 s on 16 vCPUs (AMD EPYC).", "PBEsol single points in our DFT code, with a search for lower electronic states and Berry phases (96 atoms): 40 s on 16 vCPUs (AMD EPYC).", "LDA single points in our DFT code, with a search for lower electronic states and Berry phases (96 atoms): 30 s on 16 vCPUs (AMD EPYC)."]}